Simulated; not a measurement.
{"formula": "Sr3Mg2Au4", "space_group": "C2/m", "property": "orbital make-up of the electronic states", "method": {"name": "r²SCAN, with Löwdin's projections of the states", "program": "our DFT code", "known_error": "In our tests on 61 crystals, our DFT code and VASP agreed within 0.05 eV on a centre and 1 point on a share nine times in ten, but another choice of orbitals often changes a share by 10 to 60% of itself, and typically moves a centre by 0.1 eV, or by 0.3 for an early metal's d and 0.7 for a metal's p."}, "notes": ["Our DFT code projects the states on free atoms' orbitals, made orthogonal by Löwdin's method, and our own script averages over energy, so counts and shares are approximate.", "A shell's centre is the mean energy of the middle 80% of its filled states, over all its element's atoms, and its marks are the means around their 10% and 90% points. Its count includes its share of the bonds, so a formally empty shell has one too.", "Energies are from the Fermi level, and states are counted down to −12 eV. A shell may have gaps between its marks, so its centre is a mean and needn't be a level. Weight in a distant band can pull a mark far out, and the centre too.", "Densities of states are of both spins, and are converged to about 5%, except beside narrow peaks and in dips. Those at the Fermi level are averaged over about 0.1 eV, so beside a steep edge they take in its tail.", "The empty d shell of Sr is projected on for the shares, and not for the counts.", "The d shell of Sr is wide enough to take in part of the neighbours' states, so its weight at the Fermi level can be too high.", "These states are calculated without spin–orbit coupling, which would split Au 5d."], "caution": "Some of these results are doubtful; see the notes after them.", "structure": {"cell": {"a": 12.34, "b": 4.52, "c": 9.294, "beta": 113.9}, "sites": [["Sr", "2a", 0, 0, 0], ["Sr", "4i", 0.3745, 0, 0.2963], ["Mg", "4i", 0.3203, 0, 0.6482], ["Au", "4i", 0.086, 0, 0.4234], ["Au", "4i", 0.286, 0, 0.9253]], "relaxed_in": "r²SCAN", "starting_structure": "a calculated one from the Alexandria database"}, "values": {"filled_shells": {"Au 5d": {"electrons_per_atom": 9.9, "centre_eV": -4.8, "lower_mark_eV": -5.4, "upper_mark_eV": -4.0}}, "states_at_the_fermi_level_per_eV_per_atom": 0.5, "mean_states_per_eV_per_atom_in_ranges_from_the_fermi_level": {"−1.5 to 0 eV": 0.36, "−0.3 to 0 eV": 0.41, "0 to 0.3 eV": 0.57, "0 to 1.5 eV": 0.61}, "shares_at_the_fermi_level_percent": {"Sr 4d": 40, "Au 5d": 4, "the rest": 56}, "states_at_the_fermi_level_per_eV_per_atom_of_its_element": {"Sr 4d": 0.6, "Au 5d": 0.044}}, "ground_state": {"method": "r²SCAN", "program": "our DFT code", "energy_above_hull_meV_per_atom": 34, "magnetic_order": "none"}, "notes_on_the_results": {"notes": ["Within 1.5 eV of the Fermi level the density of states, per eV and atom and averaged over about 0.1 eV, is highest (0.75) at +1.05 eV. Within 1.5 eV of the Fermi level it is lowest (0.28) at −0.95 eV.", "The rest of the states lies in shells that aren't named, such as most elements' outer s, or in no orbital, as between the atoms. At the Fermi level it is so large that the named shells are a poor description. Most metals' empty p shells aren't projected on, so their neighbours' counts and shares take in part of that weight."]}, "run_times": {"this_property": ["Our DFT code, r²SCAN single point with density of states, 2 runs (9 atoms, 9×9×9 k-mesh, 16×16×16 k-mesh for the density of states): 88 to 92 s each on 16 vCPUs (AMD EPYC).", "Of these, the runs added for the analysis of the shells (methods run: r²SCAN) used 23 vCPU-minutes.", "Of these, the runs added for the analysis of the Fermi level (methods run: r²SCAN) used 25 vCPU-minutes.", "A calculation may also rest on runs that weren't added for it."]}}